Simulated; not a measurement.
{"formula": "MgTiCo2", "space_group": "Fm-3m", "property": "altermagnetism and spin splitting", "method": {"name": "r²SCAN", "program": "dft", "known_error": "Its classing of a given order agreed with a second analysis for all 137 antiferromagnets in our tests, so it is as sure as the calculated order and structure."}, "notes": ["The remaining notes are on the crystal's structure and ground state.", "r²SCAN puts the magnetic metals Cr, Fe and Co too low in energy beside many of their compounds, so one that has been made can seem unstable, most of all where that element is among its competing phases.", "r²SCAN can give a metal moments that are too large, or that the real one lacks, and can choose the wrong order."], "caution": "The crystal's structure or ground state is in some doubt; see the notes after the results.", "values": {"is_altermagnet": false, "largest_spin_moment_within_a_sphere_μB": 1.15}, "structure": {"cell": {"a": 5.955}, "sites": [["Mg", "4a", 0, 0, 0], ["Ti", "4b", 0.5, 0.5, 0.5], ["Co", "8c", 0.25, 0.25, 0.25]], "relaxed_in": "r²SCAN", "starting_structure": "a calculated one from the Alexandria database"}, "ground_state": {"method": "r²SCAN", "program": "dft", "energy_above_hull_meV_per_atom": 86, "magnetic_order": "antiferromagnetic"}, "notes_on_the_results": {"notes": ["In the calculated order, spins are opposed in 1/3 of the Co–Co pairs at 2.98 Å and in 2/3 at 4.21 Å. The real crystal's pattern can be another.", "It isn't an altermagnet, since a translation takes one spin's atoms to the other's, which makes the two spins' bands the same at every k-point. None of the orders that were searched is one.", "The remaining notes are on the crystal's structure and ground state.", "Another structure of this formula, one from Alexandria in space group P4/mmm, lies 51 meV per atom below the crystal.", "In its magnetic order, a distortion strains the crystal by up to 1.6%, which is averaged out in the structure that is given."]}}